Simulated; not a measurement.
{"formula": "Cu3NbTe4", "space_group": "P-43m", "property": "point defect", "of": {"defect": "Cu vacancy"}, "method": {"name": "HSE06 supercell at one k-point, with the atoms held where r²SCAN+rVV10 left them after a search in PBEsol, and corrected for its size", "program": "VASP 6.6.1, with our DFT code for the band gap and the permittivities, and pydefect 0.10.1 for the correction", "known_error": "This sort of defect wasn't checked systematically, but donors' levels deeper than 0.1 eV were 0.3 eV from measured ones on average, and anion vacancies' 0.5 eV."}, "notes": ["Charges from +1 to −1 were calculated, in a supercell of 48 atoms whose images lie 10.2 Å apart. There, at one mean-value k-point, away from Γ, VASP relaxed six defect structures with PBEsol, and then, with r²SCAN+rVV10, the best at each charge that the defect held. A relaxation stops, often at its first step in the second functional, once it is predicted to gain under 4 meV more in the first or 8 meV in the second, and that gain is counted. One that runs out of steps may have up to 50 meV left. The size correction (after Kumagai and Oba) uses a static permittivity of 9.8.", "The remaining notes are on the crystal's structure and ground state.", "r²SCAN+rVV10 puts Cu's and Ag's filled d levels too high, so such a compound's gap is typically 0.6 to 1.1 eV too narrow, and can close."], "caution": "Some of these results are doubtful; see the notes after them.", "structure": {"cell": {"a": 5.906}, "sites": [["Cu", "3c", 0, 0.5, 0.5], ["Nb", "1b", 0.5, 0.5, 0.5], ["Te", "4e", 0.2408, 0.2408, 0.2408]], "relaxed_in": "r²SCAN+rVV10", "starting_structure": "a calculated one from the Materials Project"}, "values": {"host_band_gap_eV": 1.52, "stable_charges": [0, -1], "transition_levels": [{"charges": "0/-1", "above_valence_band_eV": null, "below_conduction_band_eV": null}]}, "ground_state": {"method": "r²SCAN+rVV10", "program": "our DFT code", "energy_above_hull_meV_per_atom": 0, "magnetic_order": "none"}, "notes_on_the_results": {"notes": ["VASP then ran HSE06 on three of the defect's structures and on the perfect cell, with the atoms held. Those are the states that were stable in r²SCAN or might become so, and the hybrid hasn't tested any other charge. The valence-band top is the perfect cell's highest level, moved by r²SCAN's step from its k-point to the true top, and the gap of 1.5 eV is HSE06's by our DFT code. These values leave out spin–orbit coupling, which narrows the ground state's gap by 0.08 eV.", "A carrier is widely spread in the hybrid. In so small a cell its exchange with itself and the size correction then make its level too deep, so that isn't settled. In our tests such acceptors came out 0.15 to 0.35 eV deeper than measured.", "As the Fermi level rises through the gap, the defect's charge goes from 0 to −1. (0/−1) isn't settled, and came out 0.21 eV above the valence-band top and 1.31 eV below the conduction-band bottom. No positive state was found to be stable in the gap (though the crossing (+1/0) lies only 0.04 eV inside the valence band).", "Counting from the valence-band top, the study from r²SCAN+rVV10's energies, in the same gap, has (0/−1) shallow, about 0.086 eV from the valence-band top by a hydrogen-like model.", "At a charge of −1, its 4 nearest Te (at first 2.59 Å away) move about 0.05 Å inwards, and its 2 nearest Nb (at first 2.95 Å away) move by under 0.05 Å on average. At a charge of 0, with one unpaired electron, its 4 nearest Te (at first 2.59 Å away) move about 0.05 Å inwards, and its 2 nearest Nb (at first 2.95 Å away) move by under 0.05 Å on average.", "At a charge of 0 a carrier has a wide orbital, which in so small a cell gains up to 0.11 eV too much by exchange with itself, so it may be bound that much less."]}, "run_times": {"this_property": ["Our DFT code, r²SCAN single point, 2 runs (8 atoms): 13 s (256 k-points) and 15 s (54 k-points) on 4 vCPUs.", "Our DFT code, r²SCAN single point with band energies, 3 runs (8 atoms): from 7 s (54 k-points, bands at 19 k-points) to 11 s (5×5×5 k-mesh, bands at 4 k-points) on 4 vCPUs (Intel Xeon), summing to 26 s.", "Our DFT code, HSE06 single point with band energies (8 atoms, 5×5×5 k-mesh, bands at 5 k-points): 77 s on 16 vCPUs (AMD EPYC).", "Our DFT code, r²SCAN DFPT Γ-point phonons, permittivity and Born charges with their ground state (8 atoms, 5×5×5 k-mesh, further k-points of its own for the field's response): 90 s on 16 vCPUs (AMD EPYC).", "pydefect, finite-size charge corrections, 9 runs: 2 to 3 s each on 4 vCPUs (AMD EPYC), summing to 20 s.", "Its runs, timed or not, include those on the perfect crystal, and the semilocal search for the defect's structures."]}}